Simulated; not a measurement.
{"formula": "YVO3", "space_group": "Imma", "property": "effective masses", "method": {"name": "r²SCAN+U without spin–orbit coupling or phonons, as the bare bands' conductivity masses, averaged over each edge's carriers at 300 K", "program": "The DFT code and BoltzTraP2 26.3.1"}, "notes": ["A carrier's mass is the harmonic mean over directions.", "The distance to the next band is the least at one k-point, among the states within 0.1 eV of the edge.", "The moments are held in their order, which a real crystal may have lost at 300 K. Another order, even of nearly the same energy, can halve or double a heavy mass.", "These masses can depend strongly on the U, and with the same U two codes differed by a quarter in one of our tests. Real carriers in such a crystal may hop as small polarons, which are left out.", "The remaining notes are on the crystal's structure and ground state.", "In our tests on oxides, the gap in r²SCAN with a U missed measured ones by 0.5 eV on average, and was about as often too wide as too narrow.", "r²SCAN+U can choose the wrong magnetic order, or give one to a crystal that really has none."], "caution": "Some of these results are doubtful; see the notes after them.", "values": {"electron_mass_mₑ": 4.2, "electron_masses_by_direction_mₑ": {"along a": 2.4, "along b": 5.8, "along c": 8.1}, "electron_density_of_states_mass_mₑ": 4.0, "effective_density_of_conduction_states_at_300_K_per_cm3": 2e+20, "distance_to_the_next_conduction_band_of_its_spin_eV": 0.29, "hole_mass_mₑ": 7.1, "hole_masses_by_direction_mₑ": {"along a": 5.0, "along c": 5.6, "along b": 22}, "hole_density_of_states_mass_mₑ": 11, "effective_density_of_valence_states_at_300_K_per_cm3": 8.6e+20, "distance_to_the_next_valence_band_of_its_spin_eV": 0.0}, "structure": {"cell": {"a": 5.343, "b": 7.89, "c": 5.389}, "sites": [["Y", "4e", 0, 0.25, 0.4794], ["V", "4a", 0, 0, 0], ["O", "4e", 0, 0.25, 0.8857], ["O", "8g", 0.25, 0.0664, 0.25]], "relaxed_in": "r²SCAN+U (U = 1 eV on V)", "starting_structure": "a calculated one from the Alexandria database"}, "ground_state": {"method": "r²SCAN+U", "program": "dft", "energy_above_hull_meV_per_atom": 60, "magnetic_order": "antiferromagnetic"}, "notes_on_the_results": {"notes": ["The gap of these bands, 1.16 eV, is well under HSE06's, 2.61, but HSE06 can overstate the gaps of such compounds, so either may be the nearer.", "The magnetic cell is twice as large as the crystal's primitive cell. That folds the bands, so the next band can be the same one, brought from another wavevector.", "The remaining notes are on the crystal's structure and ground state.", "The crystal lies 60 meV per atom above another structure of this formula, a measured one (COD 1531189) in space group Pnma."], "on_the_method": {"known_error": "We have no test on magnets or on bands as narrow as its electrons' and holes', whose masses depend strongly on the functional and the U, and whose real carriers often hop as small polarons."}}, "run_times": {"this_property": ["r²SCAN+U single point with band energies, 7 runs (20 atoms, 192 k-points, spin-polarised): from 14 s (bands at 1 k-point) to 69 s (bands at 320 k-points) on 16 vCPUs (AMD EPYC), summing to 4.3 min.", "BoltzTraP2, band interpolation and Boltzmann transport (20 atoms, 12 bands, 564 irreducible k-points): 32 s on 4 vCPUs (AMD EPYC).", "Together these used 72 vCPU-minutes."]}}